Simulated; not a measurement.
{"formula": "Sc2VC2", "space_group": "C2/c", "property": "electric field gradients and quadrupole couplings", "method": {"name": "r²SCAN", "program": "dft", "known_error": "In our tests on 74 crystals, 83 quadrupole couplings of various elements lay typically 10% from the measured ones, and within 25% four times in five, though small ones can be far off."}, "notes": ["The gradients are for atoms at rest. Vzz is the tensor's principal value of largest size. A coupling is the size of eQVzz/h, for the isotope's tabulated quadrupole moment Q (Stone, IAEA, INDC(NDS)-0833, 2021). A site's number counts its element's sites in the structure's order."], "caution": "Some of these results are doubtful; see the notes after them.", "values": {"sites": {"Sc1": {"Vzz_1e21_V_per_m2": -5.13, "asymmetry": 0.04, "isotope": "45Sc", "quadrupole_coupling_size_MHz": 27.3, "highest_NQR_line_MHz": 5.85}, "Sc2": {"Vzz_1e21_V_per_m2": 7.03, "asymmetry": 0.04, "isotope": "45Sc", "quadrupole_coupling_size_MHz": 37.4, "highest_NQR_line_MHz": 8.01}, "V": {"Vzz_1e21_V_per_m2": -4.93, "asymmetry": 0.79, "Vzz_axis": "towards a neighbouring C", "isotope": "51V", "quadrupole_coupling_size_MHz": 6.2, "highest_NQR_line_MHz": 1.24}, "C": {"Vzz_1e21_V_per_m2": 0.92, "asymmetry": 0.64}}}, "structure": {"cell": {"a": 5.406, "b": 9.756, "c": 5.384, "beta": 107.02}, "sites": [["Sc", "4e", 0, 0.0808, 0.25], ["Sc", "4e", 0, 0.7588, 0.25], ["V", "4e", 0, 0.4536, 0.25], ["C", "8f", 0.223, 0.4207, 0.0002]], "relaxed_in": "r²SCAN", "starting_structure": "a guess, made by putting other elements into another crystal's structure, and relaxing or resizing it with learned potentials"}, "ground_state": {"method": "r²SCAN", "program": "dft", "energy_above_hull_meV_per_atom": 0, "magnetic_order": "none"}, "notes_on_the_results": {"notes": ["By Löwdin's projections, V's d orbitals hold 3.76 electrons, and dxy + dx²−y² − (dxz + dyz)/2 − dz² is +0.01, with z along the axis of Vzz. These counts move charge from anions to cations, so they compare only between sites with like neighbours, and to about 0.03 electron. A positive imbalance makes Vzz more positive, but uneven p orbitals, which aren't counted, often outweigh it.", "At Sc1, Sc2 and C, a coarser mesh of k-points may change the gradient by up to a quarter, or by 0.04 × 10²¹ V/m² where it is small."]}, "run_times": {"this_property": ["r²SCAN single point with electric field gradients, 2 runs (10 atoms): 15 s (1,470 k-points) and 29 s (3,000 k-points) on 16 vCPUs (AMD EPYC).", "r²SCAN single point (10 atoms, 648 k-points): 12 s on 16 vCPUs (AMD EPYC).", "Together these used 15 vCPU-minutes."]}}